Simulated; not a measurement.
{"formula": "Sr5MnFe4O10", "space_group": "Cmmm", "property": "relaxed structure and formation energy", "method": {"name": "r²SCAN+U (U = 1.7 eV on Mn and 2.5 eV on Fe)", "program": "dft", "known_error": "On oxides and halides with a U in our tests, it missed measured formation enthalpies by 0.03 eV per atom and volumes by 1% on average. Its competing phases and elements may have used any of our builds. Put on one zero, their energies agreed within 0.13 meV per atom in nine of ten, but about one magnetic run in fifty ended in another state."}, "notes": ["A learned potential took the relaxation's first steps, and DFT finished it. No distortion of lower symmetry was looked for, except any that an order of spins or orbitals brings, so the crystal may be unstable against one.", "The hull is built from a list of measured and predicted phases of these elements, in the same method. Most of those were relaxed by a learned potential and then loosely by DFT, which in a few left the potential's cell as it was.", "The energies of the metals with a U, and of O₂, F₂ and Cl₂, each have a shift that is fitted to measured formation enthalpies.", "The states at the Fermi level are averaged over about 0.1 eV.", "A label such as Sr1 counts that element's sites, in the structure's order.", "The formation energy is relative to fcc Sr (ferromagnetic in r²SCAN, unlike the real metal; the moments lower that metal by about 8 meV per Sr atom), Mn's fitted energy, Fe's fitted energy and O₂'s fitted energy.", "r²SCAN+U can choose the wrong magnetic order, or give one to a crystal that really has none."], "caution": "Some of these results are doubtful; see the notes after them.", "values": {"formation_energy_eV_per_atom": -2.329, "energy_above_hull_meV_per_atom": 50, "band_gap_eV": 0.0, "states_at_fermi_level_per_eV_per_atom": 0.02, "unenhanced_sommerfeld_coefficient_mJ_per_K2_per_mol_of_atoms": 0.05, "density_g_per_cm3": 5.24, "volume_Å3_per_atom": 13.88, "magnetic_order": "ferrimagnetic", "kind_of_order_is_decided_in_this_method": false, "net_moment_μB_per_formula_unit": 4.0, "dimensions_of_bonding": 3, "is_polar": false, "nearest_neighbours_Å": {"Mn–O": 1.92, "Fe–O": 1.97, "Sr–O": 2.63}, "neighbours": {"Sr1, Sr2 and Sr3": "8 O at 2.63 to 2.66 Å [SrO₈ cube]", "Mn1": "4 O (2 at 2.02 and 2 at 2.10 Å) [MnO₄ square]", "Mn2": "4 O (2 at 1.92 and 2 at 1.96 Å) [MnO₄ square]", "Fe1, Fe2, Fe3 and Fe4": "4 O at 1.97 to 2.03 Å [FeO₄ square]", "O1": "2 Mn at 1.92 and 2.10 Å (180° apart) and 4 Sr at 2.63 Å", "O2 and O6": "1 Mn at 1.96 to 2.02 Å, 1 Fe at 1.97 to 2.03 Å (Mn–O–Fe 180°) and 4 Sr at 2.65 to 2.66 Å", "O3, O4, O5, O7 and O8": "2 Fe at 1.99 to 2.03 Å (180° apart) and 4 Sr at 2.64 to 2.65 Å"}, "shortest_distances_of_other_pairs_Å": {"Sr–Mn": 3.31, "Sr–Fe": 3.32, "Sr–Sr": 3.46, "Mn–Mn": 3.46, "Fe–Fe": 3.46, "Mn–Fe": 3.99}, "lowest_mixture_of_other_formulas": [{"formula": "Sr3Fe2O6", "space_group": "I4/mmm", "share_of_atoms": 0.642, "formation_energy_eV_per_atom": -2.55, "structure_is_from": "the Materials Project"}, {"formula": "Sr4Mn2O7", "space_group": "P2_1/c", "share_of_atoms": 0.163, "formation_energy_eV_per_atom": -2.769, "structure_is_by_analogy": true}, {"formula": "Sr2Mn2O5", "space_group": "Pbam", "share_of_atoms": 0.113, "formation_energy_eV_per_atom": -2.611, "structure_is_from": "the Materials Project"}, {"formula": "Fe", "share_of_atoms": 0.083}], "energy_above_that_mixture_meV_per_atom": 50}, "structure": {"cell": {"a": 8.036, "b": 39.96, "c": 3.458}, "sites": [["Sr", "4e", 0.25, 0.25, 0], ["Sr", "8p", 0.2496, 0.1499, 0], ["Sr", "8p", 0.2493, 0.0497, 0], ["Mn", "2c", 0.5, 0, 0.5], ["Mn", "2d", 0, 0, 0.5], ["Fe", "4j", 0, 0.0999, 0.5], ["Fe", "4j", 0, 0.2, 0.5], ["Fe", "4j", 0, 0.3001, 0.5], ["Fe", "4j", 0, 0.4001, 0.5], ["O", "4h", 0.2391, 0, 0.5], ["O", "4j", 0, 0.049, 0.5], ["O", "4j", 0, 0.1501, 0.5], ["O", "4j", 0, 0.25, 0.5], ["O", "4j", 0, 0.3503, 0.5], ["O", "4j", 0, 0.4495, 0.5], ["O", "8q", 0.2472, 0.0999, 0.5], ["O", "8q", 0.2498, 0.3, 0.5]], "relaxed_in": "r²SCAN+U (U = 1.7 eV on Mn and 2.5 eV on Fe)", "before_relaxation": {"source": "a calculated one from the Materials Project", "space_group": "Cmmm", "cell": {"a": 8.132, "b": 40.547, "c": 3.486}, "sites": [["Sr", "4e", 0.25, 0.25, 0], ["Sr", "8p", 0.249, 0.1501, 0], ["Sr", "8p", 0.2496, 0.0499, 0], ["Mn", "2c", 0.5, 0, 0.5], ["Mn", "2d", 0, 0, 0.5], ["Fe", "4j", 0, 0.1001, 0.5], ["Fe", "4j", 0, 0.2001, 0.5], ["Fe", "4j", 0, 0.2999, 0.5], ["Fe", "4j", 0, 0.3996, 0.5], ["O", "4h", 0.2364, 0, 0.5], ["O", "4j", 0, 0.049, 0.5], ["O", "4j", 0, 0.1503, 0.5], ["O", "4j", 0, 0.25, 0.5], ["O", "4j", 0, 0.3499, 0.5], ["O", "4j", 0, 0.4488, 0.5], ["O", "8q", 0.2467, 0.1002, 0.5], ["O", "8q", 0.2499, 0.2999, 0.5]]}}, "notes_on_the_results": {"notes": ["Through their 8 O, Sr1 and Sr2 each share faces with 2 Sr, edges with 4 Sr and 8 Fe, and corners with 8 Sr. Through its 8 O, Sr3 shares faces with 2 Sr, edges with 4 Sr, 4 Mn and 4 Fe, and corners with 8 Sr. Through its 4 O, each Mn shares edges with 8 Sr, and corners with 2 Mn (Mn–O–Mn 180°) and 2 Fe. Through their 4 O, Fe1 and Fe4 each share edges with 8 Sr, and corners with 1 Mn and 3 Fe (Fe–O–Fe 180°). Through their 4 O, Fe2 and Fe3 each share edges with 8 Sr, and corners with 4 Fe (Fe–O–Fe 180°).", "Another structure of this formula, one from the Materials Project in space group Pmmm, lies 7 meV per atom above the crystal.", "The lowest calculated mixture of competing phases rests on the fitted energy of Fe, with which that metal's compounds are usually off by 0.1 eV for each of its atoms, and seldom by over 0.3. Alloys and other metal-rich compounds of Fe are left out in r²SCAN+U, and one of them might lower the mixture.", "Occupations of the d shells' natural orbitals, out of 1 for each spin, with U = 2.5 eV on Fe and 1.7 eV on Mn: Mn1, majority 1.00 × 2, 0.99, 0.95, 0.91 and minority 0.25, 0.14, 0.06, 0.05, 0.03; Mn2, majority 1.00 × 3, 0.93, 0.53 and minority 0.38, 0.22, 0.10, 0.07, 0.06; Fe1, majority 1.00 × 3, 0.98, 0.95 and minority 0.87, 0.22, 0.09, 0.06, 0.05; Fe2, majority 1.00 × 3, 0.98, 0.95 and minority 0.86, 0.23, 0.09, 0.06, 0.05. Other sites are left out.", "The electrons with a U may settle in several states, and this is the lowest that a search found in this cell.", "The crystal comes out as a metal with its U, which suits insulators: a U favours moments, and an order of charges or orbitals that would open a gap can be missed."]}, "run_times": {"relaxation_and_ground_state": ["The learned potential PET-OMat, first guess at the structure, which DFT may not use (40 atoms): 11 s on 4 vCPUs (AMD EPYC).", "r²SCAN+U single point, 83 runs (spin-polarised): from 9 s (40 atoms, 21 k-points) to 11 min (80 atoms, 200 k-points) on 16 vCPUs, summing to 80 min.", "r²SCAN+U search for the lowest filling of the orbitals, 2 runs (40 atoms, 15 k-points, spin-polarised, light settings): 67 s to 15 min each on 4 vCPUs (Intel Xeon).", "r²SCAN+U relaxation, 6 runs (spin-polarised): from 63 s (40 atoms, 70 k-points, 8 steps) to 7.0 min (80 atoms, 55 k-points, 11 steps) on 16 vCPUs, summing to 18 min.", "r²SCAN+U single point with band energies, 2 runs (40 atoms, 400 k-points, spin-polarised): 6.2 min (bands at 103 k-points) and 6.2 min (bands at 25 k-points) on 16 vCPUs (Intel Xeon).", "Together these used 30 vCPU-hours."]}}